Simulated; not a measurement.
{"formula": "CoTe2O5", "space_group": "Pbcn", "property": "electric field gradients and quadrupole couplings", "method": {"name": "r²SCAN+U (U = 2.3 eV on Co)", "program": "dft", "known_error": "In our tests on 74 crystals, none a known magnet or with a U, 83 quadrupole couplings lay typically 10% from the measured ones, but small ones can be far off, and in four salts with nearly degenerate d orbitals Fe's Mössbauer splittings were mostly 1.6 to 3 times too large."}, "notes": ["The gradients are for atoms at rest. Vzz is the tensor's principal value of largest size. A coupling is the size of eQVzz/h, for the isotope's tabulated quadrupole moment Q (Stone, IAEA, INDC(NDS)-0833, 2021). A site's number counts its element's sites in the structure's order.", "Spin–orbit coupling is left out, which can move the gradients at and beside Te. In our tests it moved some heavy elements' by next to nothing, and Bi's in Bi₂Se₃ by over half.", "The gradients are those of the magnetic state, whose order, uneven filling of the orbitals or slight distortion can give a site a gradient or an asymmetry that the structure's symmetry forbids. Where it makes a site's atoms differ, the largest is given. An NQR line leaves out the hyperfine field of that order, which would split it.", "The remaining notes are on the crystal's structure and ground state.", "In our tests on oxides, the gap in r²SCAN with a U missed measured ones by 0.5 eV on average, and was about as often too wide as too narrow.", "r²SCAN+U can choose the wrong magnetic order, or give one to a crystal that really has none."], "caution": "Some of these results are doubtful; see the notes after them.", "structure": {"cell": {"a": 7.347, "b": 10.709, "c": 5.977}, "sites": [["Co", "4c", 0, 0.0613, 0.25], ["Te", "8d", 0.1338, 0.3467, 0.4899], ["O", "4c", 0, 0.4403, 0.25], ["O", "8d", 0.152, 0.0628, 0.9494], ["O", "8d", 0.1899, 0.2089, 0.3077]], "relaxed_in": "r²SCAN+U (U = 2.3 eV on Co)", "starting_structure": "a calculated one from the Materials Project"}, "values": {"sites": {"Co": {"Vzz_1e21_V_per_m2": 8.18, "asymmetry": 0.84, "Vzz_axis": "at 40° to its shortest bond (to O)", "isotope": "59Co", "quadrupole_coupling_size_MHz": 83.1, "highest_NQR_line_MHz": 16.5}, "Te": {"Vzz_1e21_V_per_m2": -48.5, "asymmetry": 0.51}, "O1": {"Vzz_1e21_V_per_m2": 9.75, "asymmetry": 0.8, "isotope": "17O", "quadrupole_coupling_size_MHz": 6.03, "highest_NQR_line_MHz": 1.65}, "O2": {"Vzz_1e21_V_per_m2": 12.0, "asymmetry": 0.33, "isotope": "17O", "quadrupole_coupling_size_MHz": 7.4, "highest_NQR_line_MHz": 2.18}, "O3": {"Vzz_1e21_V_per_m2": 10.8, "asymmetry": 0.39, "isotope": "17O", "quadrupole_coupling_size_MHz": 6.71, "highest_NQR_line_MHz": 1.96}}}, "ground_state": {"method": "r²SCAN+U", "program": "dft", "energy_above_hull_meV_per_atom": 25, "magnetic_order": "antiferromagnetic"}, "notes_on_the_results": {"notes": ["By Löwdin's projections, Co's d orbitals hold 7.20 electrons, and dxy + dx²−y² − (dxz + dyz)/2 − dz² is +0.30, with z along the axis of Vzz. These counts move charge from anions to cations, so they compare only between sites with like neighbours, and to about 0.03 electron. A positive imbalance makes Vzz more positive, but uneven p orbitals, which aren't counted, often outweigh it.", "Where the asymmetry is near 1, Vzz's sign and axis say little.", "The remaining notes are on the crystal's structure and ground state.", "Another structure of this formula, one from the Materials Project in space group Pnma, lies 10 meV per atom below the crystal.", "The electrons with a U may settle in several states, and this is the lowest that a search found in this cell."]}, "run_times": {"this_property": ["r²SCAN+U single point with electric field gradients (32 atoms, 80 k-points, spin-polarised): 1.9 min on 16 vCPUs (Intel Xeon).", "r²SCAN+U single point (32 atoms, 80 k-points, spin-polarised): 1.9 min on 16 vCPUs (AMD EPYC).", "Together these used 59 vCPU-minutes."]}}